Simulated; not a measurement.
{"formula": "Co3GaAl2", "space_group": "P4/mmm", "property": "magnetic moments under pressure", "method": {"name": "r²SCAN, from cells of slightly less and more volume with the shape and atoms relaxed, at 0 K", "program": "dft", "known_error": "In our tests of r²SCAN on three strongly magnetic metals, the net moment's fall with pressure was within 12% of the measured one in two of them, but three times too small in YFe₂, and in 29 crystals whose d ln m/d ln V was 1 or more, another meta-GGA found no magnetic order in half, and typically differed by a factor of two in the rest."}, "notes": ["The remaining notes are on the crystal's structure and ground state.", "r²SCAN can give a metal moments that are too large, or that the real one lacks, and can choose the wrong order."], "caution": "The crystal's structure or ground state is in some doubt; see the notes after the results.", "structure": {"cell": {"a": 2.858, "c": 8.432}, "sites": [["Co", "1a", 0, 0, 0], ["Co", "2g", 0, 0, 0.3333], ["Ga", "1d", 0.5, 0.5, 0.5], ["Al", "2h", 0.5, 0.5, 0.1656]], "relaxed_in": "r²SCAN", "starting_structure": "a calculated one from the Alexandria database"}, "values": {"log_moment_slope_with_log_volume": 4.46, "hydrostatic_bulk_modulus_GPa": 174}, "ground_state": {"method": "r²SCAN", "program": "dft", "energy_above_hull_meV_per_atom": 0, "magnetic_order": "antiferromagnetic"}, "notes_on_the_results": {"notes": ["With 2% less and more volume (steps of 0.02 in ln V), and the shape and atoms relaxed, in the same magnetic order, the pressure changes by +3.66 and −3.30 GPa, which is a bulk modulus of 174 GPa. Each 1% of volume changes a by 0.35% and c by 0.29%.", "The integral of the spin density's size, which is 0.37 μB per atom, changes by −8.70% when squeezed and by +9.14% when stretched, so d ln m/d ln V is 4.46.", "The remaining notes are on the crystal's structure and ground state.", "In its magnetic order, a distortion strains the crystal by up to 1.6%, which is averaged out in the structure that is given."]}, "run_times": {"this_property": ["r²SCAN relaxation in a fixed cell, 6 runs (12 atoms, 648 k-points, spin-polarised): from 18 s (1 step) to 30 s (4 steps) on 16 vCPUs (AMD EPYC), summing to 2.4 min."]}}